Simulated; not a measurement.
{"formula": "Na2SO4", "space_group": "Pnma", "property": "relaxed structure and formation energy", "method": {"name": "r²SCAN", "program": "dft", "known_error": "On oxides and halides in our tests, it missed measured formation enthalpies by 0.07 eV per atom and volumes by 1% on average. Its competing phases and elements may have used any of our builds. Put on one zero, their energies agreed within 0.13 meV per atom in nine of ten, but about one magnetic run in fifty ended in another state."}, "notes": ["A learned potential took the relaxation's first steps, and DFT finished it. No distortion of lower symmetry was looked for, except any that an order of spins or orbitals brings, so the crystal may be unstable against one.", "The hull is built from a list of measured and predicted phases of these elements, in the same method. Most of those were relaxed by a learned potential and then loosely by DFT, which in a few left the potential's cell as it was.", "A label such as Na1 counts that element's sites, in the structure's order.", "The formation energy is relative to bcc Na, orthorhombic S₈ and O₂ molecules.", "A real form can lie above another if it is made at high pressure or temperature. DFT can also misrank two forms, as r²SCAN puts rutile above anatase, and hcp Co above bcc.", "The gap in r²SCAN is typically 20 to 30% too narrow, by our tests."], "structure": {"cell": {"a": 9.481, "b": 6.976, "c": 5.217}, "sites": [["Na", "4a", 0, 0, 0], ["Na", "4c", 0.1436, 0.25, 0.4823], ["S", "4c", 0.3207, 0.25, 0.9892], ["O", "4c", 0.1639, 0.25, 0.9685], ["O", "4c", 0.3641, 0.25, 0.2631], ["O", "8d", 0.1231, 0.5773, 0.3616]], "relaxed_in": "r²SCAN", "before_relaxation": {"source": "a calculated one from the Materials Project", "space_group": "Pnma", "cell": {"a": 9.438, "b": 6.933, "c": 5.196}, "sites": [["Na", "4a", 0, 0, 0], ["Na", "4c", 0.1434, 0.25, 0.4803], ["S", "4c", 0.321, 0.25, 0.9875], ["O", "4c", 0.1641, 0.25, 0.9673], ["O", "4c", 0.365, 0.25, 0.2614], ["O", "8d", 0.1229, 0.5768, 0.3596]]}}, "values": {"formation_energy_eV_per_atom": -1.964, "energy_above_hull_meV_per_atom": 6, "cohesive_energy_eV_per_atom": 4.32, "band_gap_eV": 6.05, "gap_is_direct": false, "least_direct_gap_eV": 6.09, "density_g_per_cm3": 2.73, "volume_Å3_per_atom": 12.32, "magnetic_order": "none", "dimensions_of_bonding": 3, "is_polar": false, "nearest_neighbours_Å": {"S–O": 1.48, "Na–O": 2.28}, "neighbours": {"Na1": "6 O (2 at 2.28, 2 at 2.34 and 2 at 2.50 Å) [NaO₆ octahedron, angles 82 to 98°]", "Na2": "8 O at 2.38 to 2.94 Å [2 more O at 3.20 Å]", "S": "4 O (2 at 1.48 and 2 at 1.49 Å)", "O1": "1 S at 1.49 Å and 4 Na (2 at 2.34, 1 at 2.54 and 1 at 2.69 Å)", "O2": "1 S at 1.49 Å and 4 Na (1 at 2.38, 2 at 2.50 and 1 at 2.94 Å)", "O3": "1 S at 1.48 Å and 3 Na (1 at 2.28, 1 at 2.38 and 1 at 2.92 Å)"}, "shortest_distances_of_other_pairs_Å": {"Na–S": 3.06, "Na–Na": 3.35}, "lowest_mixture_of_other_formulas": [{"formula": "Na6O(SO4)2", "space_group": "Fm-3m", "share_of_atoms": 0.607, "formation_energy_eV_per_atom": -1.874, "structure_is_from": "the Materials Project"}, {"formula": "Na2S2O7", "space_group": "P-1", "share_of_atoms": 0.393, "formation_energy_eV_per_atom": -1.748, "structure_is_from": "the Materials Project"}], "energy_above_that_mixture_meV_per_atom": -139}, "measured": ["Measured on Na2SO4 (Fddd): cohesive energy 2877.2 kJ/mol, or 4.26 eV per atom (enthalpy of atomisation at 298 K).", "Measured on Na2SO4 (Fddd): cohesive energy 4.26 eV per atom (standard atomization enthalpy).", "Measured on Na2SO4 (Fddd): cohesive energy 2877.2 kJ/mol, or 4.26 eV per atom (enthalpy of atomisation at 298.15 K).", "Measured on Na2SO4 (thenardite, Fddd): density 2.664 g/cm³ (298 K).", "Measured on Na2SO4 (phase not stated): density 2.68 g/cm³ (single crystal, orthorhombic, from aqueous solution).", "Measured on Na2SO4 (Fddd): density 2.68 g/cm³ (anhydrous).", "Measured on Na2SO4 (thenardite, Fddd): formation enthalpy -1387.8 kJ/mol, or -2.0548 eV/atom (298 K).", "Measured on Na2SO4 (Fddd): formation enthalpy -1387.1 kJ/mol (298.15 K).", "Measured on Na2SO4 (II): formation enthalpy -330.9 kcal/mol (298 K).", "Measured on Na2SO4 (Cmcm): volume 12.57 Å³/atom (diffraction)."], "notes_on_the_results": {"notes": ["Through its 6 O, Na1 shares faces with 2 Na, edges with 4 Na, and corners with 2 Na (Na–O–Na 102°) and 6 S. Through its 8 O, Na2 shares faces with 2 Na and 1 S, edges with 4 Na and 1 S, and corners with 6 Na and 3 S. Through its 4 O, S shares a face with 1 Na, an edge with 1 Na, and corners with 9 Na.", "The crystal lies 6 meV per atom above another structure of this formula, a measured one (COD 9004092) in space group Fddd. That structure has a formation energy of −1.969 eV per atom and 12.5 Å³ per atom, and is listed with 14 atoms in its primitive cell. On its own mesh of k-points, that structure's gap is 6.0 eV in r²SCAN.", "The relaxed crystal is itself among the listed phases, one from the Materials Project, and the Materials Project or the COD lists a sample in its space group.", "No moments survive from a start with parallel spins.", "The band gap is indirect, from a point near k = (0, 0, 0.4) to Γ. The least direct gap lies at Γ. Here k is in the reciprocal axes of the conventional cell."]}, "run_times": {"relaxation_and_ground_state": ["The learned potential PET-MAD, first guess at the structure, which DFT may not use (28 atoms): 25 s on 4 vCPUs (Intel Xeon).", "r²SCAN single point, 2 runs (28 atoms): 23 s (36 k-points, spin-polarised) and 32 s (120 k-points) on 4 vCPUs.", "r²SCAN relaxation (28 atoms, 36 k-points, 5 steps): 35 s on 4 vCPUs (Intel Xeon Platinum 8259CL).", "r²SCAN single point with band energies, 2 runs (28 atoms, 36 k-points): 11 s (bands at 26 k-points) and 12 s (bands at 56 k-points) on 16 vCPUs (AMD EPYC).", "Together these used 14 vCPU-minutes."]}}